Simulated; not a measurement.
{"formula": "NH4SbF6", "space_group": "C2/c", "property": "relaxed structure and formation energy", "method": {"name": "r²SCAN+rVV10", "program": "dft", "known_error": "On molecular and organic crystals with hydrogen in our tests, none with a Hubbard U, it put 14 formation energies 0.1 eV per atom below their measured enthalpies, and made volumes 5% too small, on average. Its competing phases and elements may have used any of our builds. Put on one zero, their energies agreed within 0.13 meV per atom in nine of ten, but about one magnetic run in fifty ended in another state."}, "notes": ["A learned potential took the relaxation's first steps, and DFT finished it. No distortion of lower symmetry was looked for, except any that an order of spins or orbitals brings, so the crystal may be unstable against one.", "The values with spin–orbit coupling rest on a further run, with no atom moved. All the others leave it out.", "The hull is built from a list of measured and predicted phases of these elements, in the same method. Most of those were relaxed by a learned potential and then loosely by DFT, which in a few left the potential's cell as it was.", "The formation energy leaves out zero-point energy, which matters with so much hydrogen, and in our tests those of compounds rich in N–H bonds lay 0.06 to 0.19 eV per atom below their measured enthalpies.", "The cohesive energy is relative to free atoms, and not to free molecules.", "A label such as H1 counts that element's sites, in the structure's order.", "Our list of phases has no other structure of this formula, so none was compared.", "In a crystal of molecules, the gap in r²SCAN+rVV10 was typically 35 to 45% narrower than by G₀W₀ in our tests."], "structure": {"cell": {"a": 10.165, "b": 4.896, "c": 9.928, "beta": 99.48}, "sites": [["N", "4e", 0, 0.1132, 0.25], ["H", "8f", 0.0564, -0.0059, 0.1969], ["H", "8f", 0.0604, 0.2372, 0.3166], ["Sb", "4c", 0.25, 0.25, 0], ["F", "8f", 0.0928, 0.4056, 0.8994], ["F", "8f", 0.1474, 0.0577, 0.5358], ["F", "8f", 0.2157, 0.4156, 0.1625]], "relaxed_in": "r²SCAN+rVV10", "before_relaxation": {"source": "a guess, made by putting other elements into another crystal's structure, and relaxing or resizing it with learned potentials", "space_group": "C2/c", "cell": {"a": 10.583, "b": 5.116, "c": 10.094, "beta": 99.9}, "sites": [["N", "4e", 0, 0.1389, 0.25], ["H", "8f", 0.0509, 0.0259, 0.1944], ["H", "8f", 0.061, 0.257, 0.3131], ["Sb", "4c", 0.25, 0.25, 0], ["F", "8f", 0.1029, 0.4098, 0.8958], ["F", "8f", 0.1432, 0.0302, 0.5392], ["F", "8f", 0.2201, 0.4286, 0.1562]]}}, "values": {"formation_energy_eV_per_atom": -1.826, "energy_above_hull_meV_per_atom": 0, "cohesive_energy_eV_per_atom": 3.68, "band_gap_eV": 6.13, "gap_is_direct": false, "least_direct_gap_eV": 6.15, "density_g_per_cm3": 3.46, "volume_Å3_per_atom": 10.15, "magnetic_order": "none", "formation_energy_with_spin_orbit_eV_per_atom": -1.822, "band_gap_with_spin_orbit_eV": 6.13, "least_direct_gap_with_spin_orbit_eV": 6.14, "dimensions_of_bonding": 0, "is_polar": false, "nearest_neighbours_Å": {"N–H": 1.02, "Sb–F": 1.89}, "neighbours": {"N": "4 H at 1.02 Å", "H1 and H2": "1 N at 1.02 Å, facing 1 F at 1.94 to 1.99 Å (N–H···F 148 to 149°)", "Sb": "6 F (2 at 1.89 and 4 at 1.90 Å) [SbF₆ octahedron]", "F1, F2 and F3": "1 Sb at 1.89 to 1.90 Å"}, "lowest_mixture_of_other_formulas": [{"formula": "NH4(HF)3F", "space_group": "R3c", "share_of_atoms": 0.5, "formation_energy_eV_per_atom": -1.365, "structure_is_from": "the Materials Project"}, {"formula": "Sb2F7", "space_group": "P2_1/m", "share_of_atoms": 0.375, "formation_energy_eV_per_atom": -2.521, "structure_is_from": "the Materials Project"}, {"formula": "HF", "space_group": "Cmc2_1", "share_of_atoms": 0.083, "formation_energy_eV_per_atom": -1.678, "structure_is_from": "our own calculations"}, {"formula": "N2", "space_group": "P4_2/mnm", "share_of_atoms": 0.042, "formation_energy_eV_per_atom": -0.047, "structure_is_from": "the Materials Project"}], "energy_above_that_mixture_meV_per_atom": -56}, "notes_on_the_results": {"notes": ["The strongest bonds, judged by their lengths, form separate SbF₆ and NH₄ groups, and the shortest contact between those is H–F at 1.94 Å. Between atoms other than H it is N–F at 2.86 Å.", "The formation energy is relative to N₂ molecules, H₂ molecules, rhombohedral Sb and F₂ molecules.", "No moments survive from a start with parallel spins.", "The band gap is indirect, from a point near k = (0.69, 0, −0.1) to Γ. The least direct gap lies at Γ. Here k is in the reciprocal axes of the conventional cell."]}, "run_times": {"relaxation_and_ground_state": ["The learned potential PET-MAD, first guess at the structure, which DFT may not use (24 atoms): 15 s on 4 vCPUs (Intel Xeon).", "r²SCAN+rVV10 single point (24 atoms, 50 k-points, spin-polarised): 10 s on 16 vCPUs (Intel Xeon).", "r²SCAN+rVV10 single point (24 atoms, 24 k-points): 10 s on 4 vCPUs (Intel Xeon).", "r²SCAN+rVV10 relaxation, 2 runs (24 atoms): 13 s (180 k-points, 2 steps) and 14 s (50 k-points, 9 steps) on 16 vCPUs (Intel Xeon).", "r²SCAN+rVV10 single point with band energies, 2 runs (24 atoms, 50 k-points): 6 s (bands at 89 k-points) and 14 s (bands at 48 k-points) on 16 vCPUs (Intel Xeon).", "r²SCAN+rVV10+SOC single point with band energies (24 atoms, 24 k-points, bands at 11 k-points): 11 s on 16 vCPUs (Intel Xeon).", "Together these used 20 vCPU-minutes."]}}